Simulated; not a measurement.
{"formula": "Ba3(BO3)Br3", "space_group": "P-1", "property": "effective masses", "method": {"name": "r²SCAN+rVV10 without spin–orbit coupling or phonons, as the bare bands' conductivity masses, averaged over each edge's carriers at 300 K", "program": "The DFT code and BoltzTraP2 26.3.1", "known_error": "We have no test on bands as narrow as its holes', whose masses depend strongly on the functional, and whose real carriers often hop as small polarons, while in our tests the electrons' masses of 12 semiconductors were 8% off HSE06's."}, "notes": ["A carrier's mass is the harmonic mean over directions.", "The distance to the next band is the least at one k-point, among the states within 0.1 eV of the edge.", "A density-of-states mass gives the effective density of states at 300 K, and can lie under the conductivity mass where a band isn't parabolic.", "Values are capped at 50 mₑ. A heavier mass is only rough, and the interpolation's noise can make it far too light.", "Coordinates of k are in the reciprocal axes of the conventional cell.", "The remaining notes are on the crystal's structure and ground state.", "The gap in r²SCAN+rVV10 is typically 20 to 30% too narrow, by our tests."], "caution": "Some of these results are doubtful; see the notes after them.", "structure": {"cell": {"a": 9.222, "b": 9.263, "c": 12.924, "alpha": 92.62, "beta": 98.49, "gamma": 116.28}, "sites": [["Ba", "2i", 0.1195, 0.9732, 0.7498], ["Ba", "2i", 0.1398, 0.5044, 0.3936], ["Ba", "2i", 0.2218, 0.4504, 0.0757], ["Ba", "2i", 0.2547, 0.0741, 0.4791], ["Ba", "2i", 0.3271, 0.4882, 0.7343], ["Ba", "2i", 0.3412, 0.0141, 0.1432], ["B", "2i", 0.0766, 0.2566, 0.5515], ["B", "2i", 0.2368, 0.2408, 0.2418], ["O", "2i", 0.0159, 0.1771, 0.4503], ["O", "2i", 0.0774, 0.4032, 0.5768], ["O", "2i", 0.132, 0.311, 0.2395], ["O", "2i", 0.1488, 0.1947, 0.6267], ["O", "2i", 0.1975, 0.094, 0.2806], ["O", "2i", 0.3709, 0.3075, 0.1929], ["Br", "1a", 0, 0, 0], ["Br", "1h", 0.5, 0.5, 0.5], ["Br", "2i", 0.0235, 0.6545, 0.1608], ["Br", "2i", 0.2821, 0.7821, 0.9117], ["Br", "2i", 0.3636, 0.8113, 0.6083], ["Br", "2i", 0.3861, 0.2894, 0.9298], ["Br", "2i", 0.4493, 0.7624, 0.2907]], "relaxed_in": "r²SCAN+rVV10", "starting_structure": "a calculated one from the Materials Project"}, "values": {"electron_mass_mₑ": 0.47, "electron_masses_by_direction_mₑ": {"at 9° from the normal to the ac plane": 0.44, "at 3° from [10−1]": 0.47, "at 20° from [1−11]": 0.51}, "electron_density_of_states_mass_mₑ": 0.45, "effective_density_of_conduction_states_at_300_K_per_cm3": 7.6e+18, "conduction_bottom_at": "Γ", "distance_to_the_next_conduction_band_eV": 0.37, "hole_mass_mₑ": 41, "hole_masses_by_direction_mₑ": {"at 12° from the normal to the ac plane": 23, "at 13° from a": "over 50", "at 11° from the normal to the ab plane": "over 50"}, "hole_density_of_states_mass_mₑ": 12, "effective_density_of_valence_states_at_300_K_per_cm3": 9.8e+20, "valence_top_at": "zone-boundary point k = (−0.5, 0.5, 0.5)", "distance_to_the_next_valence_band_eV": 0.09}, "ground_state": {"method": "r²SCAN+rVV10", "program": "dft", "energy_above_hull_meV_per_atom": 0, "magnetic_order": "none"}, "notes_on_the_results": {"notes": ["Holes, whose edge lies at the zone-boundary point k = (−0.5, 0.5, 0.5): 23.0 mₑ at 12° from the normal to the ac plane, 54 at 13° from a and 95 at 11° from the normal to the ab plane, with a harmonic mean of 41.4. Their density-of-states mass, with all bands and valleys, is 11.5 mₑ. At the edge's own wavevector, the next band lies 0.20 eV lower. Among the states within 0.1 eV of the edge, that vertical distance falls to about 0.09 eV.", "HSE06 puts the valence top at zone-boundary point k = (0, 0, 0.5), so the holes' masses may differ from these."]}, "run_times": {"this_property": ["r²SCAN+rVV10 single point with band energies, 5 runs (40 atoms, 12 k-points): from 27 s (bands at 38 k-points) to 2.4 min (bands at 320 k-points) on 16 vCPUs (AMD EPYC), summing to 7.7 min.", "BoltzTraP2, band interpolation and Boltzmann transport (40 atoms, 9 bands, 392 irreducible k-points): 3 s on 4 vCPUs (AMD EPYC).", "Together these used 2.1 vCPU-hours."]}}